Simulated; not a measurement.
{"formula": "Nd4PmTm3Se8", "space_group": "R-3m", "property": "vacancy", "of": {"defect": "Pm vacancy", "charge": 0}, "method": {"name": "r²SCAN+rVV10 supercell, relaxed in a fixed cell", "program": "our DFT code", "known_error": "In 25 pure metals the vacancy's energy was 0.3 eV from the measured one on average and up to 1.1 eV off; no alloy or metallic compound was checked, and of magnetic compounds only two oxides, whose O vacancies were 0.3 and 0.9 eV too high."}, "notes": ["It is in a supercell of 64 atoms that repeats every 11.6 Å.", "Its cell was run without spin, so no moment was looked for.", "In the compound the chemical potential of Pm is at most its element's, and wherever it is lower, the vacancy costs less by as much.", "The remaining notes are on the crystal's structure and ground state.", "Nd, Pm and Tm are calculated as trivalent, with their 4f electrons held in the core, so those moments and levels are left out. Their PAW files are pslibrary's, regenerated with an added f projector that was set by agreement with VASP.", "Tm is really divalent in salts such as its diiodide, but is held trivalent here. This crystal's salt-forming anions can't take three electrons from each Tm, so it may really hold Tm²⁺, with another gap, volume and energy, or lie above a mixture that does."], "values": {"formation_energy_with_its_atom_put_in_its_element_eV": 1.21, "the_same_with_no_atom_moved_eV": 1.39, "element_as": "double hcp Pm (space group P6_3/mmc)", "change_of_net_moment_without_4f_moments_muB": null}, "structure": {"cell": {"a": 8.164, "c": 20.502}, "sites": [["Nd", "3a", 0, 0, 0], ["Nd", "9e", 0.5, 0, 0], ["Pm", "3b", 0, 0, 0.5], ["Tm", "9d", 0.5, 0, 0.5], ["Se", "6c", 0, 0, 0.2429], ["Se", "18h", 0.1625, 0.8375, 0.0886]], "relaxed_in": "r²SCAN+rVV10", "starting_structure": "a calculated one from the Alexandria database"}, "ground_state": {"method": "r²SCAN+rVV10", "program": "our DFT code", "energy_above_hull_meV_per_atom": 7, "magnetic_order_without_4f_moments": "none"}, "notes_on_the_results": {"notes": ["Relaxing moves the nearest atoms: 6 Se by 0.09 Å inwards.", "A learned potential (PET-OMat) gave DFT its first guess, and found no other low minimum by pushing the atoms around this vacancy.", "The 4f electrons of Nd, Pm and Tm are held in the core, so their moments are left out, and their number can't change beside a vacancy."]}, "run_times": {"this_property": ["The learned potential PET-OMat, relaxations of a supercell with a vacancy (63 atoms, 1 defect position): 27 s on 16 vCPUs (AMD EPYC).", "Our DFT code, r²SCAN+rVV10 relaxation in a fixed cell, 2 runs (3×3×3 k-mesh): 34 s (63 atoms, 4 steps) and 36 s (64 atoms, 5 steps) on 16 vCPUs (AMD EPYC).", "Our DFT code, r²SCAN+rVV10 single point, 3 runs: from 15 s (16 atoms, 432 k-points) to 45 s (63 atoms, 108 k-points) on 16 vCPUs (AMD EPYC), summing to 79 s.", "Our DFT code, r²SCAN+rVV10 single point (16 atoms, 108 k-points): 26 s on 4 vCPUs (Intel Xeon).", "Together these used 49 vCPU-minutes.", "Its runs, timed or not, include those on the perfect crystal, but not any shared ones behind its element's energy."]}}